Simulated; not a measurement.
{"formula": "In2AlF9", "space_group": "P321", "property": "dielectric response", "method": {"name": "r²SCAN perturbation theory, at 0 K", "program": "dft", "known_error": "In our tests against measurements, in r²SCAN, electronic permittivities of main-group and closed-shell compounds were typically 4% too high (65 crystals), and static ones under 20 were 4% off (85, mostly measured at room temperature)."}, "notes": ["The indices and the reflectance, at normal incidence, hold well below the gap and above the vibrations, and the polarisability is by Clausius and Mossotti's relation. A single permittivity is a mean over directions, and the single index and the reflectance follow from the mean electronic permittivity. The principal indices are listed lowest first, and the birefringence is their spread.", "Tensors have x along a and y in the plane of a and b, and a Born tensor is that of the atom at its site's listed position, with a row for each direction of the field. An element's sites are numbered in the structure's order.", "The listed frequencies are harmonic, at Γ and transverse, with each degenerate set given once. Stability away from Γ wasn't calculated.", "The static permittivity is for a cell that keeps its shape, so it leaves out any part from a piezoelectric strain.", "The remaining notes are on the crystal's structure and ground state.", "The gap of a halide in r²SCAN is typically 25 to 35% too narrow, by our tests."], "structure": {"cell": {"a": 5.542, "c": 6.933}, "sites": [["In", "2d", "1/3", "2/3", 0.3164], ["Al", "1a", 0, 0, 0], ["F", "3f", 0.5434, 0, 0.5], ["F", "6g", 0.1501, 0.3089, 0.1491]], "relaxed_in": "r²SCAN", "starting_structure": "a calculated one, made by putting other elements into a structure from the Materials Project or the Crystallography Open Database and relaxing it with the learned potential PET-OMat"}, "values": {"static_permittivity": 5.49, "electronic_permittivity": 1.97, "ionic_permittivity": 3.52, "refractive_index": 1.41, "principal_refractive_indices": [1.404, 1.404, 1.408], "birefringence": 0.004, "reflectance_below_the_gap": 0.028, "electronic_polarisability_Å3_per_formula_unit": 10.8, "static_permittivity_tensor": [[5.74, 0, 0], [0, 5.74, 0], [0, 0, 5.0]], "electronic_permittivity_tensor": [[1.97, 0, 0], [0, 1.97, 0], [0, 0, 1.98]], "born_charges_e": [{"site": "In", "mean": 3.2, "tensor": [[3.18, -0.06, 0], [0.06, 3.18, 0], [0, 0, 3.22]]}, {"site": "Al", "mean": 3.21, "tensor": [[3.19, 0, 0], [0, 3.19, 0], [0, 0, 3.25]]}, {"site": "F1", "mean": -1.07, "tensor": [[-0.67, 0, 0], [0, -1.47, -0.66], [0, -0.51, -1.07]]}, {"site": "F2", "mean": -1.07, "tensor": [[-0.69, -0.01, -0.02], [0.01, -1.43, -0.51], [0, -0.56, -1.08]]}], "infrared_active_frequencies_cm-1": [33, 49, 68, 162, 186, 188, 201, 217, 230, 283, 413, 425, 480, 508, 590, 598, 687], "permittivity_that_each_adds": [0.0, 0.11, 0.54, 0.03, 1.16, 0.75, 0.04, 0.0, 0.11, 0.0, 0.09, 0.03, 0.01, 0.01, 0.21, 0.41, 0.02], "other_optical_frequencies_cm-1": [65, 176, 238, 294, 673], "highest_polar_longitudinal_frequency_cm-1": 721}, "ground_state": {"method": "r²SCAN", "program": "dft", "energy_above_hull_meV_per_atom": 27, "magnetic_order": "none"}, "notes_on_the_results": {"notes": ["Of the 3.52 that the ions add to the mean permittivity, 1.16 comes from the vibration at 186 cm⁻¹ (kinetic energy 62% F and 38% In), 0.75 from that at 188 cm⁻¹ (67% F and 33% In) and 0.54 from that at 68 cm⁻¹ (98% F). The lowest vibration that adds 0.1 or more is at 49 cm⁻¹ (98% F), and adds 0.11. The polar vibrations' mean frequency, weighted by what each adds and taken over inverse squares, is 125 cm⁻¹.", "The lowest optical vibration's kinetic energy is 100% F, and the highest one's 80% F and 18% Al."]}, "run_times": {"this_property": ["r²SCAN DFPT Γ-point phonons, permittivity and Born charges with their ground state (12 atoms, 4×4×4 k-mesh, further k-points of its own for the field's response): 24 s on 16 vCPUs (AMD EPYC)."]}}